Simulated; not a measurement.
{"material": "amorphous Ge₁₄Sb₅Te₈₁", "family": "selector and phase-change alloys", "design": {"base": "Te", "second": "Sb", "second_percent": 5, "third": "Ge", "third_percent": 14, "fourth": null, "fourth_percent": 0}, "nominal_atomic_percent": {"Ge": 14.0, "Sb": 5.0, "Te": 81.0}, "method": "One cell of this glass, which learned potentials quenched from the melt and DFT then relaxed. One cell's values scatter about the glass's. The melts were cooled under a load, which was chosen to bring six trial glasses near their measured densities. So fast a quench leaves more disorder than a real glass has, and the composition may really crystallise or unmix. VASP then calculated the cells in r²SCAN+rVV10 at one k-point, without spin. A learned potential proposes how the ions follow a strain or a field, and directions in which it slides are pinned. That can leave one cell's modulus a fifth too high. The moduli are Voigt's averages, an upper bound. Neighbours are counted within 0.4 Å of the sum of their covalent radii but not across four-membered rings, and their means are over the atoms. The mean bond length averages each kind of bond's median. The formation energy is from the elements' crystals and molecules, with no correction. The electrons' responses are plain r²SCAN's. The spectrum is of independent electrons on a finer mesh, with the empty bands raised by HSE06's shift. Tauc's line is fitted where α is 100,000 to 400,000 per cm. The index is at 1550 nm, from that spectrum alone. The index leaves out the defects' absorption, below the Tauc gap or under 0.25 eV in r²SCAN. A nearly gapless cell's index can be a fifth from the others'.", "check_against_measurements": {"summary": "Against measurements on chalcogenide films and glasses, this method's mean error, and its root-mean-square error in a change, were: density 3% low and 4% (32 cases, and 1 with no value); Young's modulus 14% low and 20% (32 cases); index 7% high and 11% (18 cases); dielectric constant κ 4% high and 24% (8 cases, and 2 with no value); Tauc gap 22% low and 29% (27 cases). Over amorphous materials of all sorts, they were 1% high and 2% for 50 bond lengths, and 1% high and 13% for 53 coordination numbers. Between like materials the Tauc gap did no better than predicting no change. There were too few cases to judge dielectric constant κ. No formation energy or thermal conductivity was compared.", "properties": {"density": {"bar": "met", "least_change_taken_as_resolved": "10%"}, "Young's modulus": {"bar": "missed, with an error in a change of 20%, against a bar of 13% and 44% for predicting no change", "least_change_taken_as_resolved": "22%"}, "refractive index": {"bar": "missed, with an error in a change of 11%, against a bar of 3.5% and 22% for predicting no change", "least_change_taken_as_resolved": "13%"}, "mean bond length": {"bar": "missed, with an error in a change of 2.7% among films, against a bar of 2% and 22% for predicting no change", "least_change_taken_as_resolved": "4%"}, "mean coordination number": {"bar": "missed, with an error in a change of 13% (15% among films), against a bar of 10% and 69% for predicting no change", "least_change_taken_as_resolved": "17%"}}, "failed": {"Tauc gap, between like materials": "an error in a change of 29%, against a bar of 9% and 24% for predicting no change"}}, "atoms_in_the_cell": {"Ge": 14, "Sb": 6, "Te": 82}, "density_g_per_cm3": 5.599, "youngs_modulus_gpa": 22.151, "mean_coordination": 2.49, "mean_bond_length_angstrom": 2.771, "formation_energy_ev_per_atom": 0.06, "refractive_index": 4.903, "tauc_gap_ev": 0.579, "bulk_modulus_gpa": 17.655, "shear_modulus_gpa": 8.58, "hse06_gap_between_levels_at_gamma_ev": 0.552, "failures": ["It gave no response to a field. The electrons didn't reach self-consistency."], "structure_from_the_learned_potential": {"cubic_cell_side_angstrom": 15.176, "positions_angstrom": {"Ge": [[13.088, 11.289, 13.059], [7.554, 4.156, 0.19], [1.01, 13.122, 5.102], [9.017, 12.997, 8.984], [8.554, 1.594, 8.69], [0.991, 0.119, 1.822], [9.541, 11.053, 14.927], [5.829, 0.858, 1.66], [12.376, 6.058, 5.481], [14.642, 6.431, 2.464], [2.36, 0.278, 9.902], [4.482, 13.01, 3.333], [14.537, 1.403, 14.047], [14.588, 2.442, 10.566]], "Sb": [[15.017, 8.958, 5.426], [3.079, 9.104, 8.178], [12.175, 9.462, 2.375], [6.479, 9.995, 1.516], [9.7, 1.991, 2.132], [7.432, 14.109, 5.024]], "Te": [[0.659, 14.325, 14.423], [3.312, 3.437, 5.614], [8.741, 5.627, 5.652], [15.045, 15.048, 10.568], [9.795, 13.527, 14.07], [12.121, 2.956, 11.107], [10.432, 5.651, 12.902], [6.557, 13.682, 8.272], [7.409, 9.911, 13.986], [9.072, 4.046, 9.295], [12.205, 0.472, 2.087], [15.151, 8.999, 2.419], [13.312, 12.175, 2.732], [3.278, 13.479, 11.309], [8.778, 7.901, 4.121], [14.741, 11.978, 9.262], [8.937, 11.493, 11.147], [1.966, 12.458, 2.747], [8.373, 14.519, 2.295], [0.235, 0.41, 4.9], [12.281, 11.658, 10.551], [1.044, 5.195, 0.743], [13.454, 6.539, 13.633], [14.105, 2.343, 1.321], [11.561, 9.488, 14.232], [2.451, 12.58, 7.191], [3.448, 0.168, 13.668], [5.59, 13.009, 0.917], [7.059, 4.067, 11.62], [5.233, 11.293, 10.283], [3.193, 4.582, 2.393], [3.094, 7.244, 3.582], [0.745, 3.195, 12.72], [0.296, 3.307, 8.301], [14.986, 5.665, 4.919], [12.993, 2.701, 7.182], [3.102, 1.654, 0.944], [4.686, 2.831, 8.019], [9.397, 10.873, 2.332], [5.868, 8.623, 7.032], [9.394, 2.598, 14.378], [10.34, 7.331, 8.692], [11.174, 4.348, 3.574], [11.801, 8.741, 5.193], [12.787, 6.036, 8.149], [1.347, 6.544, 10.954], [3.121, 2.756, 10.44], [10.364, 1.81, 5.144], [15.16, 9.329, 8.52], [3.293, 0.073, 7.477], [6.823, 3.344, 2.581], [12.281, 0.761, 12.841], [13.959, 11.742, 5.463], [0.711, 8.062, 14.235], [4.482, 6.052, 5.705], [8.592, 6.553, 0.086], [2.619, 9.695, 5.354], [10.582, 8.03, 11.392], [7.471, 9.621, 9.609], [12.184, 6.247, 1.598], [5.122, 5.781, 10.579], [12.683, 13.247, 14.792], [6.313, 0.928, 13.773], [5.99, 11.454, 4.755], [6.974, 13.469, 13.163], [10.206, 13.252, 5.336], [10.519, 15.116, 9.232], [4.61, 0.254, 4.235], [2.224, 6.402, 8.263], [3.44, 11.766, 14.723], [13.806, 7.41, 10.983], [7.026, 6.158, 7.911], [5.316, 4.176, 14.052], [9.826, 11.298, 7.198], [6.551, 0.638, 10.061], [0.404, 10.468, 12.848], [7.775, 1.9, 6.147], [4.79, 7.338, 12.988], [3.821, 9.164, 0.475], [3.555, 9.27, 11.339], [13.381, 0.001, 6.75], [6.71, 7.169, 2.283]]}}, "structure_relaxed_by_dft": {"cubic_cell_side_angstrom": 15.356, "positions_angstrom": {"Ge": [[13.359, 11.39, 13.388], [7.879, 4.375, 0.25], [0.859, 13.267, 5.274], [9.161, 13.212, 9.019], [8.627, 1.605, 8.767], [0.845, 0.207, 2.015], [9.685, 11.194, 15.132], [6.24, 0.897, 1.694], [12.501, 6.21, 5.267], [14.713, 6.453, 2.312], [2.407, 0.16, 9.972], [4.506, 13.244, 3.304], [14.701, 1.51, 14.296], [14.768, 2.326, 10.737]], "Sb": [[15.256, 9.035, 5.288], [3.002, 9.064, 8.445], [12.303, 9.573, 2.218], [6.525, 10.225, 1.518], [9.96, 1.991, 2.069], [7.5, 14.257, 5.099]], "Te": [[0.704, 14.652, 14.759], [2.867, 3.372, 5.705], [8.627, 5.799, 5.696], [15.255, 15.094, 10.635], [9.945, 13.645, 14.201], [12.319, 2.846, 11.352], [10.653, 5.835, 12.911], [6.669, 13.798, 8.306], [7.488, 10.13, 14.208], [9.103, 3.992, 9.731], [12.434, 0.502, 2.106], [15.3, 9.016, 2.298], [13.499, 12.318, 2.534], [3.654, 14.0, 11.716], [8.904, 8.089, 4.147], [15.002, 11.975, 9.463], [8.998, 11.653, 11.131], [1.887, 12.907, 2.839], [8.632, 14.73, 2.316], [15.2, 0.309, 5.432], [12.62, 11.797, 10.871], [0.892, 5.177, 0.572], [13.669, 6.678, 13.7], [14.126, 2.567, 1.306], [11.676, 9.578, 14.345], [2.385, 12.47, 7.222], [3.452, 0.336, 13.918], [5.557, 13.229, 0.841], [7.048, 3.74, 11.587], [5.063, 11.225, 10.393], [2.617, 4.177, 2.625], [3.338, 7.416, 3.58], [0.746, 3.206, 12.826], [0.242, 3.193, 8.448], [15.018, 5.572, 4.737], [12.962, 3.145, 7.518], [3.147, 1.669, 1.498], [4.594, 2.658, 7.806], [9.528, 10.988, 2.398], [5.701, 8.507, 6.939], [9.732, 2.831, 14.6], [10.421, 7.153, 8.679], [11.146, 4.609, 3.496], [11.969, 8.825, 5.093], [12.998, 6.109, 7.923], [1.434, 6.362, 11.039], [3.053, 2.708, 10.253], [10.541, 2.187, 5.221], [15.249, 9.342, 8.528], [3.397, 15.106, 7.524], [7.142, 3.378, 2.584], [12.502, 0.678, 13.103], [14.112, 11.694, 5.351], [0.733, 8.075, 14.453], [4.225, 6.011, 5.874], [8.764, 6.826, 0.014], [2.747, 9.696, 5.088], [10.807, 8.094, 11.261], [7.422, 9.958, 9.613], [12.24, 6.396, 1.472], [5.287, 5.793, 10.798], [12.854, 13.395, 15.049], [6.415, 1.067, 14.072], [5.987, 11.666, 4.753], [7.13, 13.894, 13.255], [11.004, 14.202, 5.711], [10.554, 0.004, 9.614], [5.035, 0.211, 4.463], [2.235, 6.313, 8.279], [3.406, 11.937, 14.957], [14.218, 7.479, 10.991], [7.157, 6.429, 8.082], [5.366, 4.438, 14.763], [10.412, 11.9, 7.103], [6.517, 0.698, 9.991], [0.509, 10.596, 13.23], [7.967, 1.932, 6.174], [5.018, 6.811, 13.436], [3.891, 9.338, 0.547], [3.477, 9.043, 11.254], [13.181, 15.215, 7.308], [6.924, 7.372, 2.204]]}}, "run_times": ["melt and quench on a learned NEP in LAMMPS, and an anneal on PET-MAD-S 1.6, 6 runs (97 to 102 atoms): 1,028 to 1,379 s each on 4 vCPUs (AMD EPYC).", "r²SCAN+rVV10 relaxation in VASP, 6 runs (97 to 102 atoms): 1,617 to 3,005 s each on 16 vCPUs (AMD EPYC, Intel Xeon).", "r²SCAN response to a field in VASP, 2 runs (97 to 102 atoms): 5,044 to 7,239 s each on 16 vCPUs (AMD EPYC).", "r²SCAN+rVV10 elastic constants in VASP, 6 runs (97 to 102 atoms): 841 to 2,002 s each on 16 vCPUs (AMD EPYC, Intel Xeon).", "HSE06 levels in VASP, 4 runs (97 to 102 atoms): 176 to 230 s each on 16 vCPUs (AMD EPYC, Intel Xeon).", "r²SCAN optical spectrum in VASP, 4 runs (97 to 102 atoms): 527 to 794 s each on 16 vCPUs (AMD EPYC, Intel Xeon).", "r²SCAN response to a field in VASP, with no result, 2 runs: 9,783 to 21,460 s each on 16 vCPUs (AMD EPYC)."]}